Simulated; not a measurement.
{"formula": "Cr3Ge", "space_group": "Pm-3n", "property": "vacancy", "of": {"defect": "Ge vacancy", "ends_as": "Cr on Ge's site beside a vacancy of Cr", "charge": 0}, "method": {"name": "r²SCAN supercell, relaxed in a fixed cell", "program": "dft", "known_error": "In 25 pure metals the vacancy's energy was 0.3 eV from the measured one on average and up to 1.1 eV off; no alloy or metallic compound was checked, and of magnetic compounds only two oxides, whose O vacancies were 0.3 and 0.9 eV too high."}, "notes": ["It is in an antiferromagnetic supercell of 64 atoms that repeats every 9.4 Å.", "In the compound the chemical potential of Ge is at most its element's, and wherever it is lower, the vacancy costs less by as much.", "The remaining notes are on the crystal's structure and ground state.", "r²SCAN puts the magnetic metals Cr, Fe and Co too low in energy beside many of their compounds, so one that has been made can seem unstable, most of all where that element is among its competing phases.", "r²SCAN can give a metal moments that are too large, or that the real one lacks, and can choose the wrong order."], "caution": "The crystal's structure or ground state is in some doubt; see the notes after the results.", "structure": {"cell": {"a": 4.676}, "sites": [["Cr", "6c", 0.25, 0, 0.5], ["Ge", "2a", 0, 0, 0]], "relaxed_in": "r²SCAN", "starting_structure": "a calculated one from the Materials Project"}, "values": {"formation_energy_with_its_atom_put_in_its_element_eV": 2.13, "the_same_with_no_atom_moved_eV": 3.11, "element_as": "Ge (space group Fd-3m)", "change_of_net_moment_muB": 0.2}, "ground_state": {"method": "r²SCAN", "program": "dft", "energy_above_hull_meV_per_atom": 37, "magnetic_order": "antiferromagnetic"}, "notes_on_the_results": {"notes": ["Relaxing moves the nearest atoms: 12 Cr by between 2.46 Å inwards and 0.05 Å outwards. One Cr atom moves into the empty site and leaves its own, so the defect is an antisite beside a vacancy of Cr. The distances that shorten by 0.4 Å or more, to under 3.6 Å, are 4 Cr–Cr from 4.36 to 2.67 Å, 1 Cr–Cr from 5.19 to 2.64 Å and 1 Cr–Cr from 4.68 to 2.70 Å.", "A learned potential (PET-OMat) gave DFT its first guess. It also pushed the atoms around this vacancy to look for other minima, and the lowest that it reached in that way led DFT to the form that counts. Such a search can miss a still lower one. Also relaxed: the same site from its first guess, 0.87 eV higher (its largest move is Cr's 0.07 Å).", "The remaining notes are on the crystal's structure and ground state.", "In its magnetic order, a distortion strains the crystal by up to 0.8% and shifts atoms by up to 0.01 Å, which is averaged out in the structure that is given."]}, "run_times": {"this_property": ["The learned potential PET-OMat, relaxations of a supercell with a vacancy (63 atoms, 1 defect position): 28 s on 16 vCPUs (AMD EPYC).", "r²SCAN relaxation in a fixed cell, 3 runs (3×3×3 k-mesh, spin-polarised): from 1.8 min (63 atoms, 5 steps) to 4.5 min (64 atoms, 5 steps) on 16 vCPUs (AMD EPYC), summing to 11 min.", "r²SCAN single point, 2 runs (spin-polarised): 25 s (8 atoms, 1,568 k-points) and 3.0 min (63 atoms, 3×3×3 k-mesh) on 16 vCPUs (AMD EPYC).", "r²SCAN single point (8 atoms, 6×6×6 k-mesh, spin-polarised): 12 s on 4 vCPUs (AMD EPYC).", "r²SCAN single point (63 atoms, 196 k-points, spin-polarised): 7.5 min on 32 vCPUs (AMD EPYC).", "Together these used 7.9 vCPU-hours.", "Its runs, timed or not, include those on the perfect crystal, but not any shared ones behind its element's energy."]}}